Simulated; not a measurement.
{"formula": "Y3Rh2", "space_group": "P-3m1", "property": "orbital make-up of the electronic states", "method": {"name": "r²SCAN, with Löwdin's projections of the states", "program": "our DFT code", "known_error": "In our tests on 61 crystals, our DFT code and VASP agreed within 0.05 eV on a centre and 1 point on a share nine times in ten, but another choice of orbitals often changes a share by 10 to 60% of itself, and typically moves a centre by 0.1 eV, or by 0.3 for an early metal's d and 0.7 for a metal's p."}, "notes": ["Our DFT code projects the states on free atoms' orbitals, made orthogonal by Löwdin's method, and our own script averages over energy, so counts and shares are approximate.", "A shell's centre is the mean energy of the middle 80% of its filled states, over all its element's atoms, and its marks are the means around their 10% and 90% points. Its count includes its share of the bonds, so a formally empty shell has one too.", "Energies are from the Fermi level, and states are counted down to −12 eV, or −17 for Y 4d. A shell may have gaps between its marks, so its centre is a mean and needn't be a level. Weight in a distant band can pull a mark far out, and the centre too.", "Densities of states are of both spins, and are converged to about 5%, except beside narrow peaks and in dips. Those at the Fermi level are averaged over about 0.1 eV, so beside a steep edge they take in its tail.", "The rest of the states lies in shells that aren't named, such as most elements' outer s, or in no orbital, as between the atoms. Most metals' empty p shells aren't projected on, so their neighbours' counts and shares take in part of that weight.", "The d shell of Y is wide enough to take in part of the neighbours' states, so its weight in the filled states and at the Fermi level can be too high."], "caution": "The crystal's structure or ground state is in some doubt; see the notes after the results.", "structure": {"cell": {"a": 4.741, "c": 6.067}, "sites": [["Y", "1a", 0, 0, 0], ["Y", "2d", "1/3", "2/3", 0.3341], ["Rh", "2d", "1/3", "2/3", 0.8348]], "relaxed_in": "r²SCAN", "starting_structure": "a calculated one from the Alexandria database"}, "values": {"filled_shells": {"Y 4d": {"electrons_per_atom": 2.0, "centre_eV": -2.01, "lower_mark_eV": -3.4, "upper_mark_eV": -0.3}, "Rh 4d": {"electrons_per_atom": 8.4, "centre_eV": -2.44, "lower_mark_eV": -3.3, "upper_mark_eV": -1.6}}, "states_at_the_fermi_level_per_eV_per_atom": 0.55, "mean_states_per_eV_per_atom_in_ranges_from_the_fermi_level": {"−1.5 to 0 eV": 0.55, "−0.3 to 0 eV": 0.57, "0 to 0.3 eV": 0.55, "0 to 1.5 eV": 0.71}, "shares_at_the_fermi_level_percent": {"Y 4d": 69, "Rh 4d": 9, "the rest": 22}, "states_at_the_fermi_level_per_eV_per_atom_of_its_element": {"Y 4d": 0.63, "Rh 4d": 0.12}}, "ground_state": {"method": "r²SCAN", "program": "our DFT code", "energy_above_hull_meV_per_atom": 39, "magnetic_order": "none"}, "notes_on_the_results": {"notes": ["Within 1.5 eV of the Fermi level the density of states, per eV and atom and averaged over about 0.1 eV, is highest (1.20) at +1.35 eV. Within 1.5 eV of the Fermi level it is lowest (0.25) at −1.10 eV.", "The remaining notes are on the crystal's structure and ground state.", "Another structure of this formula, one built by analogy with a form of Sm₃Rh₂, in space group R-3, lies 32 meV per atom below the crystal.", "Another structure of this formula, one from the Materials Project in space group I4/mcm, lies 29 meV per atom below the crystal."]}, "run_times": {"this_property": ["Our DFT code, r²SCAN single point with density of states (5 atoms, 486 k-points, 2,816-point k-mesh for the density of states): 56 s on 4 vCPUs (Intel Xeon)."]}}